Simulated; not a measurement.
{"material": "amorphous As₁₈S₈₂", "family": "selector and phase-change alloys", "design": {"base": "S", "second": "As", "second_percent": 18, "third": null, "third_percent": 0, "fourth": null, "fourth_percent": 0}, "nominal_atomic_percent": {"As": 18.0, "S": 82.0}, "method": "A learned potential (a NEP) cooled 6 melts of about 100 atoms (starting temperature 1200 K) at 0.7 K/ps, under 0.3 GPa, and another, PET-MAD, annealed them. r²SCAN+rVV10 then relaxed each glass's atoms and volume at 0 K. The melts were cooled under a load, which was chosen to bring six trial glasses near their measured densities. So fast a quench leaves more disorder than a real glass has, and the composition may really crystallise or unmix. VASP then calculated the cells in r²SCAN+rVV10 at one k-point, without spin. A cell counts as relaxed if no force is over 0.15 eV/Å. A learned potential proposes how the ions follow a strain or a field, and directions in which it slides are pinned. That can leave one cell's modulus a fifth too high. The moduli are Voigt's averages, an upper bound. Neighbours are counted within 0.4 Å of the sum of their covalent radii but not across four-membered rings, and their means are over the atoms. The mean bond length averages each kind of bond's median. The formation energy is from the elements' crystals and molecules, whose runs had their own cutoff and k-meshes, with no correction. The electrons' responses are plain r²SCAN's. The spectrum is of independent electrons on a finer mesh, with the empty bands raised by HSE06's shift. Tauc's line is fitted where α is 100,000 to 400,000 per cm. The index is at 1550 nm, from that spectrum alone. The index leaves out the defects' absorption, below the Tauc gap or under 0.25 eV in r²SCAN. A nearly gapless cell's index can be a fifth from the others'.", "check_against_measurements": {"summary": "Against measurements on chalcogenide films and glasses, this method's mean error, and its root-mean-square error in a change, were: density 3% low and 4% (32 cases, and 1 with no value); Young's modulus 14% low and 20% (32 cases); index 7% high and 11% (18 cases); dielectric constant κ 4% high and 24% (8 cases, and 2 with no value); Tauc gap 22% low and 29% (27 cases). Over amorphous materials of all sorts, they were 1% high and 2% for 50 bond lengths, and 1% high and 13% for 53 coordination numbers. Between like materials the Tauc gap did no better than predicting no change. There were too few cases to judge dielectric constant κ. No formation energy or thermal conductivity was compared.", "properties": {"density": {"bar": "met", "least_change_taken_as_resolved": "10%"}, "Young's modulus": {"bar": "missed, with an error in a change of 20%, against a bar of 13% and 44% for predicting no change", "least_change_taken_as_resolved": "22%"}, "refractive index": {"bar": "missed, with an error in a change of 11%, against a bar of 3.5% and 22% for predicting no change", "least_change_taken_as_resolved": "13%"}, "mean bond length": {"bar": "missed, with an error in a change of 2.7% among films, against a bar of 2% and 22% for predicting no change", "least_change_taken_as_resolved": "4%"}, "mean coordination number": {"bar": "missed, with an error in a change of 13% (15% among films), against a bar of 10% and 69% for predicting no change", "least_change_taken_as_resolved": "17%"}}, "failed": {"Tauc gap, between like materials": "an error in a change of 29%, against a bar of 9% and 24% for predicting no change"}}, "remarks": ["Tauc's line is fitted to the cells' mean r²SCAN spectrum of independent electrons, raised by that much, where α is 100,000 to 400,000 cm⁻¹."], "density_g_per_cm3": {"mean": 2.443, "standard_error": 0.022, "cells": 6}, "youngs_modulus_gpa": {"mean": 10.728, "standard_error": 0.447, "cells": 6}, "refractive_index": {"mean": 2.216, "standard_error": 0.017, "cells": 4}, "static_dielectric_constant": {"mean": 6.1, "standard_error": 0.353, "cells": 2}, "tauc_gap_ev": {"mean": 2.277, "standard_error": 0.055, "cells": 4}, "mean_coordination": {"mean": 2.173, "standard_error": 0.004, "cells": 6}, "mean_bond_length_angstrom": {"mean": 2.168, "standard_error": 0.001, "cells": 6}, "formation_energy_ev_per_atom": {"mean": 0.022, "standard_error": 0.003, "cells": 6}, "reuss_lower_bound_on_youngs_modulus_gpa": 8.279, "neighbours": {"As": {"S": {"number": 3.019, "median_distance_angstrom": 2.288}}, "S": {"As": {"number": 0.663, "median_distance_angstrom": 2.288}, "S": {"number": 1.325, "median_distance_angstrom": 2.048}}}, "spectrum": {"note": "Near and below the gap it includes the defect states that so fast a quench leaves.", "photon_energy_ev": [1.3, 1.8, 2.3, 2.8, 3.3, 3.8, 4.3, 4.8, 5.3], "epsilon_2": [0.697, 0.407, 0.205, 0.801, 2.517, 4.193, 5.289, 5.942, 6.115]}, "notes_on_the_results": {"remarks": ["Cell 1 gave no response to a field. Its gap in r²SCAN is under 0.25 eV, which is too narrow for a finite field.", "Cell 2 gave no response to a field. Its Born charges missed their sum rule by over 0.1 e an atom, as a stalled run's can, and it is left out.", "HSE06's highest filled and lowest empty levels at Γ, which may be a defect's, lie 0.13, 0.94, 2.26, 2.52 eV apart in the cells. It puts the six levels on each side of the gap 0.66 eV further apart, on average, than r²SCAN does.", "The cells' own indices are 2.220, 2.167, 2.247, 2.227, and those cells' mean density is 2.451 g/cm³."]}, "run_times": ["melt and quench on a learned NEP in LAMMPS, and an anneal on PET-MAD-S 1.6, 6 runs (100 atoms): 1,095 to 1,455 s each on 4 vCPUs (AMD EPYC).", "r²SCAN+rVV10 relaxation in VASP, 6 runs (100 atoms): 422 to 1,596 s each on 16 vCPUs (AMD EPYC, Intel Xeon).", "r²SCAN response to a field in VASP, with no result: 66 s on 16 vCPUs (Intel Xeon).", "r²SCAN+rVV10 elastic constants in VASP, 6 runs (100 atoms): 971 to 1,699 s each on 16 vCPUs (AMD EPYC, Intel Xeon).", "HSE06 levels in VASP, 4 runs (100 atoms): 150 to 1,166 s each on 16 vCPUs (AMD EPYC, Intel Xeon).", "r²SCAN optical spectrum in VASP, 4 runs (100 atoms): 432 to 711 s each on 16 vCPUs (AMD EPYC).", "r²SCAN response to a field in VASP, 3 runs (100 atoms): 1,943 to 4,174 s each on 16 vCPUs (AMD EPYC, Intel Xeon).", "r²SCAN+rVV10 force constants in VASP, 2 runs (100 atoms): 482 to 685 s each on 16 vCPUs (AMD EPYC, Intel Xeon)."]}